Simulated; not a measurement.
{"material": "amorphous TiO₂", "defect": "Ge in place of Ti", "method": "These results are calculated by density functional theory, in the hybrid HSE06 unless a key names another functional. The film is modelled by 6 periodic cells, with no surface, which were chosen from 8 for a low energy and a wide gap. First the learned potential PET-MAD-S 1.6 quenched them from the melt at about 50 K/ps, with springs to keep hot anions from pairing. r²SCAN then aged each by keeping whichever of over 100 local disturbances lowered it, and r²SCAN+rVV10 relaxed it to zero stress. Plain r²SCAN then relaxed its atoms once more. Each site is a random Ti atom of a cell. The film only relaxes about the defect, and isn't melted or annealed with it, so an impurity that was there during growth may be bonded otherwise. Our plane-wave PAW DFT code relaxed each charge at fixed volume and spin, first in r²SCAN (500 eV) from distorted starts and from the neighbouring charges' structures, and then in HSE06 (450 eV) from the best of those, at Γ. Spin–orbit coupling and zero-point motion are left out. Charged cells have Kumagai and Oba's correction, and vertical levels that of Gake et al., both in our own code, with the film's dielectric constants from perturbation theory in r²SCAN, at Γ in one to three of its cells. A carrier that is trapped away from the defect gets a point charge of its own, even in a neutral cell. Where such a neutral has one pair and no spin, the defect's point charge is shifted by the dipole of the ions' moves. With a distant carrier the correction is rough, and can be off by more than the error stated below.", "known_error": "In our tests, mostly on vacancies, H and main-group guests in oxides and nitrides, a site's thermodynamic level in HSE06 moved by 0.05 eV in VASP at the same structures (root mean square), by 0.2 in a cell four times as large, and by 0.2 with 60% more starts, which moved a mean of six sites by 0.1. Most hardly moved, and a few by 1 eV or more. Those starts moved HSE06's vertical levels by 0.4 eV, and formation energies in both HSE06 and r²SCAN by 0.2, apart from two sites in Si₃N₄. Where we compared them, HSE06's gaps of such cells lay from about 1.5 eV under measured ones (SiO₂ and AlN) to about 1 over (Nb₂O₅), so whether a level near an edge is in a real film's gap isn't settled.", "check_against_measurements": "In HSE06, eleven vertical levels in amorphous oxides were 0.9 eV from measured absorption, photoemission and detrapping energies (root mean square), which misses our bar of 0.6, though an absorption also has the attraction that these leave out. The error in a change was 1.2 eV, against 2.1 for predicting none. HSE06's thermodynamic levels in two silicate glasses failed against redox potentials in melts: under 80% of pairs were in order, and changes were worse than predicting none. A melt compensates each charge and these cells don't, and the errors follow the defect's charge, by about 1 eV for each unit.", "definitions": "A level is the Fermi level at which two relaxed charges are equal in energy, whatever barrier lies between them. A vertical level keeps the atoms of its first charge, and has no attraction between electron and hole. Each method's edges are its own highest filled and lowest empty levels of the same cell with nothing added. They can be tail states, and they and the film's own traps can lie on the miscoordinated atoms that a fast quench leaves. U is the level at which a charge gains an electron less that at which it loses one. It is given only at sites where every carrier is on or beside the defect, and the spin on the Ge changes in both steps with no bond between anions made or broken, so its mean needn't be the difference of the mean levels. A carrier counts as spread if under about half of it lies in a sphere of 15 atoms' volume. So small a cell can't hold a shallow, hydrogen-like state. A state with no unpaired electron is spin-restricted. Each method has its own state of each charge, which is the lowest that it found before any correction, except that one with a spread carrier has to be 0.7 eV lower to count, and one with a carrier trapped elsewhere 0.5 eV. Charges that weren't tried can be lower, as the film itself can trap further carriers. A bond is any contact within 0.45 Å of the covalent radii's sum that no third atom bridges at over 80°. But two cations, or two anions, that have two N or O neighbours in common count as bonded only if they share a filled orbital near the gap. Formation energies have the Fermi level at the method's own valence edge, and exchange atoms with Ge and ω-Ti. They leave out what the glass itself gained, where undoing the defect shows a gain. If the Ge held all the change, its formal valence would be the charge plus 4.", "charges_tried": ["+1", "0", "−1", "−2"], "sites": 6, "levels": [{"charges": "+1/0", "above_valence_edge_in_hse06_ev": {"mean": 1.13, "standard_deviation": 0.16, "sites": 6}, "below_conduction_edge_in_hse06_ev": {"mean": 3.11, "standard_deviation": 0.19, "sites": 6}, "above_valence_edge_by_site_in_hse06_ev": [1.23, 0.85, 1.04, 1.14, 1.2, 1.29], "above_valence_edge_where_all_carriers_are_on_or_beside_the_defect_in_hse06_ev": {"mean": 1.0, "standard_deviation": 0.21, "sites": 2}, "above_valence_edge_in_r2scan_ev": {"mean": 0.43, "standard_deviation": 0.2, "sites": 6}, "notes_on_hse06": ["At 4 of the 6 sites a carrier lies mainly on the film's atoms beyond the defect's first neighbours at charge +1, in a trap that the film has anyway or that the defect made.", "At 2 of the 6 sites the spin changes on the atoms beside the Ge, and hardly on the Ge itself."]}, {"charges": "0/−1", "above_valence_edge_in_hse06_ev": {"mean": 3.53, "standard_deviation": 0.09, "sites": 6}, "below_conduction_edge_in_hse06_ev": {"mean": 0.71, "standard_deviation": 0.09, "sites": 6}, "above_valence_edge_by_site_in_hse06_ev": [3.53, 3.49, 3.7, 3.42, 3.56, 3.48], "above_valence_edge_in_r2scan_ev": {"mean": 2.88, "standard_deviation": 0.05, "sites": 6}, "notes_on_hse06": ["At all 6 sites a carrier lies mainly on the film's atoms beyond the defect's first neighbours at charge −1, in a trap that the film has anyway or that the defect made."]}, {"charges": "−1/−2", "above_valence_edge_in_hse06_ev": {"mean": 3.75, "standard_deviation": 0.08, "sites": 6}, "below_conduction_edge_in_hse06_ev": {"mean": 0.49, "standard_deviation": 0.1, "sites": 6}, "above_valence_edge_by_site_in_hse06_ev": [3.76, 3.72, 3.8, 3.61, 3.77, 3.86], "above_valence_edge_in_r2scan_ev": {"mean": 3.2, "standard_deviation": 0.27, "sites": 6}, "notes_on_hse06": ["At 4 of the 6 sites a carrier lies mainly on the film's atoms beyond the defect's first neighbours at charge −1 and −2, in a trap that the film has anyway or that the defect made.", "At 2 of the 6 sites a carrier lies mainly on the film's atoms beyond the defect's first neighbours at charge −1, in a trap that the film has anyway or that the defect made."]}], "vertical_levels": [{"from_charge": "+1", "to_charge": "0", "above_valence_edge_in_hse06_ev": {"mean": 2.6, "standard_deviation": 0.27, "sites": 2}, "below_conduction_edge_in_hse06_ev": {"mean": 1.65, "standard_deviation": 0.29, "sites": 2}, "above_valence_edge_by_site_in_hse06_ev": [null, 2.42, null, 2.79, null, null], "notes_on_hse06": ["At 4 of the 6 sites there is no value, as a carrier lay away from the defect, the orbital nearest the gap wasn't the defect's, the changed state wasn't found on it, or a calculation failed. Any mean leaves such sites out."]}, {"from_charge": "−2", "to_charge": "−1", "above_valence_edge_in_hse06_ev": {"mean": 1.94, "standard_deviation": 0.34, "sites": 2}, "below_conduction_edge_in_hse06_ev": {"mean": 2.3, "standard_deviation": 0.37, "sites": 2}, "above_valence_edge_by_site_in_hse06_ev": [null, null, 1.7, null, 2.18, null], "notes_on_hse06": ["At 4 of the 6 sites there is no value, as a carrier lay away from the defect, the orbital nearest the gap wasn't the defect's, the changed state wasn't found on it, or a calculation failed. Any mean leaves such sites out."]}], "states_in_hse06": [{"charge": "+1", "sites_by_where_its_carriers_lie": {"some trapped elsewhere in the film": 4, "on or beside the defect": 2}, "sites_where_it_is_the_lowest_of_the_charges_tried_somewhere_in_the_gap": 6, "sites_by_unpaired_electrons": {"1": 6}, "sites_by_element_with_most_spin": {"O": 6}, "the_guests_spin_and_bonds_are_of": "the 2 of these sites with no carrier elsewhere", "spin_on_the_added_Ge_where_the_state_has_unpaired_electrons": {"mean": -0.01, "standard_deviation": 0.0, "sites": 2}, "bonds_of_the_added_Ge": {"O": {"mean_number": 5.0, "mean_length_angstrom": 1.85}}, "formation_energy_in_r2scan_ev": {"mean": 4.42, "standard_deviation": 0.29, "sites": 6}}, {"charge": "0", "sites_where_it_is_the_lowest_of_the_charges_tried_somewhere_in_the_gap": 6, "sites_by_unpaired_electrons": {"0": 6}, "bonds_of_the_added_Ge": {"O": {"mean_number": 4.8, "mean_length_angstrom": 1.84}}, "formation_energy_in_r2scan_ev": {"mean": 4.85, "standard_deviation": 0.2, "sites": 6}}, {"charge": "−1", "sites_by_where_its_carriers_lie": {"some trapped elsewhere in the film": 6}, "sites_where_it_is_the_lowest_of_the_charges_tried_somewhere_in_the_gap": 6, "sites_by_unpaired_electrons": {"1": 6}, "sites_by_element_with_most_spin": {"Ti": 6}, "spin_on_the_added_Ge_where_the_state_has_unpaired_electrons": {"mean": 0.0, "standard_deviation": 0.0, "sites": 6}, "bonds_of_the_added_Ge": {"O": {"mean_number": 4.8, "mean_length_angstrom": 1.84}}, "formation_energy_in_r2scan_ev": {"mean": 7.74, "standard_deviation": 0.18, "sites": 6}}, {"charge": "−2", "sites_by_where_its_carriers_lie": {"some trapped elsewhere in the film": 4, "on or beside the defect": 2}, "sites_where_it_is_the_lowest_of_the_charges_tried_somewhere_in_the_gap": 6, "sites_by_unpaired_electrons": {"2": 4, "0": 2}, "sites_by_element_with_most_spin": {"Ti": 4}, "the_guests_spin_and_bonds_are_of": "the 2 of these sites with no carrier elsewhere", "bonds_of_the_added_Ge": {"O": {"mean_number": 3.5, "mean_length_angstrom": 2.01}}, "formation_energy_in_r2scan_ev": {"mean": 10.94, "standard_deviation": 0.34, "sites": 6}}], "film": {"cells": 6, "atoms_in_a_cell": {"O": 72, "Ti": 36}, "atoms_of_all_its_cells_by_number_of_bonds_in_r2scan": {"O": {"2": 92, "3": 292, "4": 48}, "Ti": {"4": 3, "5": 57, "6": 137, "7": 19}}, "density_in_r2scan_rvv10_g_per_cm3": 3.85, "static_dielectric_constant_in_r2scan": 33.0, "electronic_dielectric_constant_in_r2scan": 5.6, "gap_in_hse06_ev": 4.24, "gap_in_r2scan_ev": 2.98, "cells_found_to_trap_one_hole_stably_with_nothing_added_in_hse06": "6 of 6", "level_of_that_hole_above_valence_edge_in_hse06_ev": {"mean": 1.12, "standard_deviation": 0.08, "sites": 6}, "cells_found_to_trap_one_electron_stably_with_nothing_added_in_hse06": "6 of 6", "level_of_that_electron_above_valence_edge_in_hse06_ev": {"mean": 3.54, "standard_deviation": 0.08, "sites": 6}}, "run_times": ["a batch of r²SCAN relaxations in our DFT code, 102 runs (108 atoms): 12 to 916 s each on 16 vCPUs (AMD EPYC).", "a batch of HSE06 relaxations in our DFT code, 46 runs (108 atoms): 34 to 1,400 s each on 16 vCPUs (AMD EPYC).", "a batch of HSE06 single points in our DFT code, 5 runs (108 atoms): 42 to 85 s each on 16 vCPUs (AMD EPYC)."]}